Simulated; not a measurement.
{"formula": "Er2Co3Ge5", "space_group": "C2/c", "property": "Bader charges", "method": {"name": "r²SCAN, with Bader's analysis of the density", "program": "our DFT code", "known_error": "In our tests on ten compounds of lanthanides with 4f in the core, our DFT code's charge on the lanthanide was 0.03 to 0.08 e higher than VASP's, and no other element's differed by more."}, "notes": ["Sites are numbered by element in the order of the structure's list, and are given only where an element's atoms differ by 0.05 e or more.", "A Bader charge is not an oxidation state: in a salt it's usually smaller, and in an alloy it also counts how the atoms share the space.", "Our own script averages the atoms' charges, and gives any maximum of the density on a bond between two like atoms of a non-metal or metalloid to those atoms.", "Electrons between the atoms, as in an electride, count as an atom's unless the density has a maximum there.", "The remaining notes are on the crystal's structure and ground state.", "Er is calculated as trivalent, with its 4f electrons held in the core, so their moment and levels are left out. Its PAW file is pslibrary's, regenerated with an added f projector that was set by agreement with VASP.", "r²SCAN can give a metal moments that are too large, or that the real one lacks, and can choose the wrong order."], "caution": "The crystal's structure or ground state is in some doubt; see the notes after the results.", "values": {"mean_charges_e": {"Er": 1.62, "Co": -0.4, "Ge": -0.41}, "charges_of_unlike_sites_e": {"Co1": -0.17, "Co2": -0.52, "Ge1": -0.28, "Ge2": -0.42, "Ge3": -0.37, "Ge4": -0.48}, "mean_basin_volumes_Å3": {"Er": 15.1, "Co": 13.6, "Ge": 17.3}}, "structure": {"cell": {"a": 10.909, "b": 11.677, "c": 5.69, "beta": 119.4}, "sites": [["Er", "8f", 0.2335, 0.139, 0.2325], ["Co", "4e", 0, 0.5044, 0.25], ["Co", "8f", 0.0984, 0.1403, 0.6208], ["Ge", "4e", 0, 0.0095, 0.25], ["Ge", "4e", 0, 0.2705, 0.25], ["Ge", "4e", 0, 0.7157, 0.25], ["Ge", "8f", 0.1688, 0.4073, 0.1734]], "relaxed_in": "r²SCAN", "starting_structure": "a calculated one from the Materials Project"}, "ground_state": {"method": "r²SCAN", "program": "our DFT code", "energy_above_hull_meV_per_atom": 0, "magnetic_order_without_4f_moments": "ferromagnetic", "kind_of_order_is_decided_in_this_method": false}, "notes_on_the_results": {"notes": ["The remaining notes are on the crystal's structure and ground state.", "The magnetic order is undecided, since the lowest states are too close to rank with confidence."]}, "run_times": {"this_property": ["Our DFT code, r²SCAN single point with Bader charges (20 atoms, 324 k-points, spin-polarised): 3.6 min on 16 vCPUs (AMD EPYC)."]}}